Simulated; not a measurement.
{"formula": "C24H38N4NiO4P2S4", "space_group": "P-1", "property": "effective masses", "method": {"name": "r²SCAN+rVV10 without spin–orbit coupling or phonons, as the bare bands' conductivity masses, averaged over each edge's carriers at 300 K", "program": "The DFT code and BoltzTraP2 26.3.1", "known_error": "We have no test on magnets or on bands as narrow as its electrons' and holes', whose masses depend strongly on the functional, and whose real carriers often hop as small polarons."}, "notes": ["A carrier's mass is the harmonic mean over directions.", "The distance to the next band is the least at one k-point, among the states within 0.1 eV of the edge.", "A density-of-states mass is that of one band with both spins which would hold as many carriers.", "The moments are held in their order, which a real crystal may have lost at 300 K. Another order, even of nearly the same energy, can halve or double a heavy mass.", "Values are capped at 50 mₑ. A heavier mass is only rough, and the interpolation's noise can make it far too light.", "Coordinates of k are in the reciprocal axes of the conventional cell.", "The remaining notes are on the crystal's structure and ground state.", "Without a U, the gap in r²SCAN+rVV10 of a compound with moments on an open d shell can be several times too narrow.", "r²SCAN+rVV10 can choose the wrong magnetic order, or give one to a crystal that really has none."], "caution": "Some of these results are doubtful; see the notes after them.", "structure": {"cell": {"a": 8.47, "b": 8.676, "c": 11.058, "alpha": 88.52, "beta": 81.5, "gamma": 89.47}, "sites": [["N", "2i", 0.1298, 0.1625, 0.8877], ["N", "2i", 0.4756, 0.4397, 0.5402], ["H", "2i", -0.0062, 0.7806, 0.5235], ["H", "2i", 0.0322, 0.6642, 0.0616], ["H", "2i", 0.0145, 0.6964, 0.3772], ["H", "2i", 0.1038, 0.53, 0.7898], ["H", "2i", 0.1468, 0.6427, 0.4805], ["H", "2i", 0.1585, 0.4763, 0.2395], ["H", "2i", 0.1971, 0.9797, 0.5654], ["H", "2i", 0.2752, 0.8226, 0.3182], ["H", "2i", 0.2878, 0.2973, 0.0846], ["H", "2i", 0.3053, 0.0049, 0.8274], ["H", "2i", 0.3079, 0.5949, 0.6211], ["H", "2i", 0.3329, 0.4798, 0.3098], ["H", "2i", 0.3589, 0.8511, 0.5233], ["H", "2i", 0.3352, 0.5611, 0.1609], ["H", "2i", 0.3546, 0.0336, 0.4477], ["H", "2i", 0.4507, 0.1803, 0.6689], ["H", "2i", 0.4251, 0.6209, 0.9148], ["H", "2i", 0.4333, 0.7142, 0.7694], ["H", "2i", 0.4558, 0.8224, 0.8999], ["Ni", "1a", 0, 0, 0], ["C", "2i", 0.0761, 0.307, 0.878], ["C", "2i", 0.0792, 0.7388, 0.4477], ["C", "2i", 0.1516, 0.414, 0.7946], ["C", "2i", 0.1922, 0.8658, 0.3956], ["C", "2i", 0.2644, 0.1218, 0.8152], ["C", "2i", 0.2812, 0.9378, 0.4888], ["C", "2i", 0.2871, 0.3696, 0.7149], ["C", "2i", 0.2883, 0.4668, 0.223], ["C", "2i", 0.3388, 0.3126, 0.169], ["C", "2i", 0.3455, 0.2198, 0.7277], ["C", "2i", 0.3581, 0.4784, 0.6214], ["C", "2i", 0.4828, 0.7129, 0.8551], ["P", "2i", 0.1469, 0.0737, 0.22], ["O", "2i", 0.0934, 0.9851, 0.3461], ["O", "2i", 0.2723, 0.1931, 0.2577], ["S", "2i", 0.0425, 0.8178, 0.8293], ["S", "2i", 0.2462, 0.9346, 0.0894]], "relaxed_in": "r²SCAN+rVV10", "starting_structure": "a measured one from the Crystallography Open Database"}, "values": {"electron_mass_mₑ": 8.5, "electron_masses_by_direction_mₑ": {"at 2° from [11−1]": 3.1, "at 24° from [1−10]": 45, "at 10° from [011]": "over 50"}, "electron_density_of_states_mass_mₑ": 6.2, "effective_density_of_conduction_states_at_300_K_per_cm3": 3.9e+20, "conduction_bottom_at": "zone-boundary point k = (0, 0.5, 0.5)", "distance_to_the_next_conduction_band_of_its_spin_eV": 1.01, "distance_to_the_conduction_bottom_of_the_other_spin_eV": 0.02, "hole_mass_mₑ": 33, "hole_masses_by_direction_mₑ": {"at 12° from a": 20, "at 12° from the normal to the ab plane": 36, "at 4° from the normal to the ac plane": "over 50"}, "hole_density_of_states_mass_mₑ": 5.9, "effective_density_of_valence_states_at_300_K_per_cm3": 3.6e+20, "valence_top_at": "zone-boundary point k = (0.5, 0.5, 0.5)", "distance_to_the_next_valence_band_of_its_spin_eV": 0.38, "distance_to_the_valence_top_of_the_other_spin_eV": 0.6}, "ground_state": {"method": "r²SCAN+rVV10", "program": "dft", "energy_above_hull_meV_per_atom": 173, "magnetic_order": "ferromagnetic", "kind_of_order_is_decided_in_this_method": false}, "notes_on_the_results": {"notes": ["Electrons, whose edge lies at the zone-boundary point k = (0, 0.5, 0.5): 3.11 mₑ at 2° from [11−1], 45.3 at 24° from [1−10] and 130 at 10° from [011], with a harmonic mean of 8.53. Their density-of-states mass, that of one band with both spins which would hold as many carriers as all their valleys do, is 6.25 mₑ. At the edge's own wavevector, the next band of its spin lies 1.26 eV higher. Among the states within 0.1 eV of the edge, that vertical distance falls to about 1.01 eV. The other spin's edge lies about 0.02 eV higher.", "Holes, whose edge lies at the zone-boundary point k = (0.5, 0.5, 0.5): 20.2 mₑ at 12° from a, 35.7 at 12° from the normal to the ab plane and 70 at 4° from the normal to the ac plane, with a harmonic mean of 32.7. Their density-of-states mass, that of one band with both spins which would hold as many carriers as all their valleys do, is 5.91 mₑ. At the edge's own wavevector, the next band of its spin lies 0.53 eV lower. Among the states within 0.1 eV of the edge, that vertical distance falls to about 0.38 eV. The other spin's edge lies about 0.60 eV lower.", "The gap of these bands, 0.96 eV, is well under HSE06's, 1.92, but HSE06 can overstate the gaps of such compounds, so either may be the nearer.", "The remaining notes are on the crystal's structure and ground state.", "The magnetic order is undecided, since the lowest states are too close to rank with confidence. The spins lie 8.5 Å or more apart and hardly couple, so they would be paramagnetic at all but the lowest temperatures."]}, "run_times": {"this_property": ["r²SCAN+rVV10 single point with band energies, 5 runs (77 atoms, 64 k-points, spin-polarised): from 90 s (bands at 37 k-points) to 7.2 min (bands at 320 k-points) on 16 vCPUs (AMD EPYC), summing to 20 min.", "BoltzTraP2, band interpolation and Boltzmann transport (77 atoms, 4 bands, 519 irreducible k-points): 5 s on 4 vCPUs (AMD EPYC).", "Together these used 5.4 vCPU-hours."]}}